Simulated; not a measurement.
{"formula": "KAcZnS3", "space_group": "P2_1/m", "property": "spin–orbit splittings at the band edges", "method": {"name": "r²SCAN with spin–orbit coupling", "program": "dft", "known_error": "In our tests on 11 semiconductors with no atom heavier than tellurium, r²SCAN's split-off energies were typically 5% under the measured ones (in Carrier and Wei, arXiv:cond-mat/0403409), while its gaps are usually too narrow, and its spin splittings have had only one test against measurement (Sakano et al., arXiv:1205.3005)."}, "notes": ["The bands, and so the gap, were made self-consistent with spin–orbit coupling, with no atom moved.", "The crystal has an inversion, which with time reversal keeps every level twofold, so no band's spins are split.", "Coordinates of k are in the reciprocal axes of the conventional cell.", "The remaining notes are on the crystal's structure and ground state.", "The gap in r²SCAN+rVV10 is typically 20 to 30% too narrow, by our tests."], "values": {"r²SCAN_gap_without_the_coupling_eV": 3.02, "r²SCAN_gap_with_the_coupling_eV": 3.0, "valence_top_at": "zone-boundary point k = (0, 0, 0.5)", "conduction_bottom_at": "Γ", "valence_spin_splitting_meV": 0, "valence_spin_splitting_coefficient_α_eV_Å": 0, "conduction_spin_splitting_meV": 0, "conduction_spin_splitting_coefficient_α_eV_Å": 0}, "structure": {"cell": {"a": 9.03, "b": 4.223, "c": 9.272, "beta": 99.85}, "sites": [["K", "2e", 0.1715, 0.25, 0.2104], ["Zn", "2e", 0.0792, 0.25, 0.6024], ["Ac", "2e", 0.656, 0.25, 0.1663], ["S", "2e", 0.1139, 0.25, 0.8505], ["S", "2e", 0.5723, 0.25, 0.8446], ["S", "2e", 0.8257, 0.25, 0.4872]], "relaxed_in": "r²SCAN+rVV10", "starting_structure": "a calculated one from the Alexandria database"}, "ground_state": {"method": "r²SCAN+rVV10", "program": "dft", "energy_above_hull_meV_per_atom": 88, "magnetic_order": "none"}, "notes_on_the_results": {"notes": ["Without the coupling, neither edge is a threefold level that lies clear of the other bands, so no split-off energy is given."]}, "run_times": {"this_property": ["r²SCAN single point, 2 runs (12 atoms): 23 s (24 k-points) and 45 s (120 k-points) on 4 vCPUs (Intel Xeon).", "r²SCAN single point with band energies (12 atoms, 24 k-points, bands at 84 k-points): 44 s on 16 vCPUs (Intel Xeon).", "r²SCAN single point with band energies (12 atoms, 24 k-points, bands at 21 k-points): 27 s on 4 vCPUs (Intel Xeon).", "r²SCAN+SOC single point with band energies (12 atoms, 24 k-points, with a search for the band edges over many further k-points): 8.9 min on 16 vCPUs (Intel Xeon).", "Together these used 2.7 vCPU-hours."]}}